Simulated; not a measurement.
{"formula": "GeSi2Se6", "space_group": "C2/c", "property": "relaxed structure and formation energy", "method": {"name": "r²SCAN+rVV10", "program": "dft", "known_error": "On compounds with a large volume per atom in our tests, it missed measured formation enthalpies by 0.06 eV per atom and volumes by 1.7% on average. Its competing phases and elements may have used any of our builds. Put on one zero, their energies agreed within 0.13 meV per atom in nine of ten, but about one magnetic run in fifty ended in another state."}, "notes": ["A learned potential took the relaxation's first steps, and DFT finished it. No distortion of lower symmetry was looked for, except any that an order of spins or orbitals brings, so the crystal may be unstable against one.", "The hull is built from a list of measured and predicted phases of these elements, in the same method. Most of those were relaxed by a learned potential and then loosely by DFT, which in a few left the potential's cell as it was.", "A label such as Se1 counts that element's sites, in the structure's order.", "Our list of phases has no other structure of this formula, so none was compared.", "The gap in r²SCAN+rVV10 is typically 20 to 30% too narrow, by our tests."], "values": {"formation_energy_eV_per_atom": -0.382, "energy_above_hull_meV_per_atom": 54, "cohesive_energy_eV_per_atom": 3.7, "band_gap_eV": 1.5, "gap_is_direct": true, "least_direct_gap_eV": 1.5, "density_g_per_cm3": 4.28, "volume_Å3_per_atom": 25.98, "magnetic_order": "none", "dimensions_of_bonding": 3, "is_polar": false, "nearest_neighbours_Å": {"Si–Se": 2.27, "Ge–Se": 2.36}, "neighbours": {"Ge": "4 Se (2 at 2.36 and 2 at 2.40 Å) [GeSe₄ tetrahedron, angles 100 to 128°]", "Si": "4 Se (2 at 2.27, 1 at 2.29 and 1 at 2.30 Å) [SiSe₄ tetrahedron, angles 102 to 126°]", "Se1": "1 Si at 2.27 Å and 1 Ge at 2.40 Å (Si–Se–Ge 109°)", "Se2": "1 Si at 2.29 Å and 1 Ge at 2.36 Å (Si–Se–Ge 111°)", "Se3": "2 Si at 2.27 and 2.30 Å (109° apart)"}, "shortest_distances_of_other_pairs_Å": {"Si–Si": 3.72, "Ge–Si": 3.8}, "lowest_mixture_of_other_formulas": [{"formula": "SiSe2", "space_group": "P2_1/c", "share_of_atoms": 0.667, "formation_energy_eV_per_atom": -0.504, "structure_is_by_analogy": true}, {"formula": "GeSe2", "space_group": "I-42d", "share_of_atoms": 0.333, "formation_energy_eV_per_atom": -0.301, "structure_is_from": "the Materials Project"}], "energy_above_that_mixture_meV_per_atom": 54}, "structure": {"cell": {"a": 13.067, "b": 13.271, "c": 6.034, "beta": 116.63}, "sites": [["Ge", "4e", 0, 0.2022, 0.25], ["Si", "8f", 0.2113, 0.4179, 0.3449], ["Se", "8f", 0.1038, 0.0911, 0.5918], ["Se", "8f", 0.1214, 0.2808, 0.1062], ["Se", "8f", 0.1524, 0.4294, 0.646]], "relaxed_in": "r²SCAN+rVV10", "before_relaxation": {"source": "a calculated one from the Alexandria database", "space_group": "C2/c", "cell": {"a": 13.298, "b": 13.662, "c": 6.202, "beta": 116.72}, "sites": [["Ge", "4e", 0, 0.2074, 0.25], ["Si", "8f", 0.2163, 0.4191, 0.3531], ["Se", "8f", 0.1004, 0.0947, 0.5837], ["Se", "8f", 0.1229, 0.2862, 0.1148], ["Se", "8f", 0.16, 0.4316, 0.653]]}}, "notes_on_the_results": {"notes": ["Through its 4 Se, Ge shares corners with 4 Si. Through its 4 Se, Si shares corners with 2 Ge and 2 Si (Si–Se–Si 109°).", "The formation energy is relative to diamond Ge, diamond Si and trigonal Se.", "The SiSe₂ in the mixture lies 15 meV per atom below a measured form, which is in space group Ibam (COD 2107125).", "No moments survive from a start with parallel spins.", "The band gap is direct, at the zone-boundary point k = (0, 1, 0). Here k is in the reciprocal axes of the conventional cell."]}, "run_times": {"relaxation_and_ground_state": ["The learned potential PET-MAD, first guess at the structure, which DFT may not use (18 atoms): 15 s on 4 vCPUs (Intel Xeon).", "r²SCAN+rVV10 single point, 2 runs (18 atoms): 22 s (24 k-points, spin-polarised) and 69 s (90 k-points) on 4 vCPUs.", "r²SCAN+rVV10 relaxation (18 atoms, 24 k-points, 7 steps): 37 s on 4 vCPUs (AMD EPYC 9R45).", "r²SCAN+rVV10 single point with band energies, 3 runs (18 atoms, 24 k-points): from 24 s (bands at 17 k-points) to 68 s (bands at 66 k-points) on 4 vCPUs (Intel Xeon), summing to 2.1 min.", "Together these used 18 vCPU-minutes."]}}